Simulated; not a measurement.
{"material": "TiPdGe on Si(110)", "family": "metallic compounds on silicon and germanium", "design": {"semiconductor": "Si", "face": "(110)", "contact": "TiPdGe"}, "name": "TiPdGe on Si(110)", "semiconductor": "Si", "semiconductor_face": "(110)", "contact": "TiPdGe", "contact_structure": "relaxed from COD 8102974", "contact_space_group": "P-62m", "spin": "none, so any magnetic order is left out", "terminating_element": null, "segregated_element": null, "method": "Periodic cells of alternating semiconductor and contact, each with two interfaces and its own orientation of the contact, which takes the strain. The learned potential PET-MAD chose each cell's endings and arrangement. Our DFT code then relaxed all but the semiconductor's middle in r²SCAN (PAW, 480 eV). A barrier joins r²SCAN's Fermi level to the bulk's HSE06 band edges through the electrostatic potential in that middle, with spin–orbit coupling in the valence edge. It and the interface energy are means of the cell's two interfaces. The interface energy is against the bulk semiconductor and the strained contact, whose strain energy is the learned potential's, at the chemical potentials given, which are in the middle of any range that is left free, and against the pure element for any added atoms. That with no reservoir has each cell at the potentials that favour it least, of those that the two crystals allow. A relaxation has settled once its forces are under 0.12 eV/Å and the next step promises under 0.03 eV, or once they are under 0.35 eV/Å and two steps have gained under 0.03 eV.", "check_against_measurements": {"summary": "This method failed its comparison with measurements on such contacts. Against published barriers of 12 compound contacts on Si and Ge, half of them sputtered nitrides and most with one reading, it was 0.30 eV off (root mean square). The difference between two contacts was 0.36 eV off, which is worse than the 0.26 eV of predicting none, and had the right sign in only 7 of 18 pairs that differ by 0.2 eV or more. Three of the nitrides, including the worst miss, had an amorphous layer at the interface, which the calculation lacks, but it fails without them too. SiGe and interface energies are unchecked. So these values are this method's, and aren't known to be a real contact's.", "properties": {}}, "notes": ["every interface is clean and at 0 K; the search lets the outer 3 to 4 Å of each crystal mix, which for a reactive metal can take up most or all of the contact, as that may be only 11 Å thick", "the search is short and can miss the lowest arrangement, and the barriers have no image lowering or band bending", "the k-mesh is shifted to leave out the zone's centre, so states at a band's very edge aren't sampled; a negative barrier means that the Fermi level lies in the band, and its size is rough", "VASP supplied the band edges' small steps from the k-mesh to the true extrema, and the spin–orbit shift"], "caution": "Some of these results are doubtful; see the notes after them.", "electron_barrier_eV": 0.57, "hole_barrier_eV": 0.55, "hse06_band_gap_eV": 1.12, "interface_energy_J_per_m2": 0.55, "interface_energy_with_no_reservoir_J_per_m2": 1.23, "values_are": "means over the cells", "cells_without_a_result": 0, "barrier_standard_error_eV": 0.14, "barrier_standard_error_is": "from the 0.14 eV by which such a contact's cells usually scatter", "chemical_potentials_against_the_elements_eV": {"Si": 0.0, "Ti": -0.71, "Pd": -0.71, "Ge": -0.71}, "cells": [{"contact_face": "(11-20)", "contact_strains_percent": [3.6, -4.8], "area_angstrom2": 83.7, "formula": "Ge18Pd26Si109Ti24", "electron_barrier_eV": 0.57, "hole_barrier_eV": 0.55, "interface_energy_J_per_m2": 0.55, "rough_electron_barriers_at_the_semiconductors_upper_and_lower_faces_from_the_field_in_its_middle_eV": [0.65, 0.5], "k_mesh": [4, 4, 1], "largest_force_eV_per_angstrom": 0.179, "relaxation_settled": true, "thickest_mixed_layer_angstrom": 1.6, "contact_atoms": 68, "contact_atoms_over_3.6_angstrom_from_the_semiconductors": 37, "structure_from_the_learned_potential": {"lattice_angstrom": [[7.693, 0.0, 0.0], [0.0, 10.879, 0.0], [0.062, -2.301, 37.974]], "species": ["Ge", "Ge", "Ge", "Ge", "Ge", "Ge", "Ti", "Ti", "Ti", "Ti", "Ti", "Ti", "Pd", "Pd", "Pd", "Pd", "Pd", "Pd", "Si", "Si", "Si", "Si", "Si", "Si", "Si", "Si", "Pd", "Si", "Si", "Si", "Si", "Si", "Si", "Si", "Si", "Si", "Si", "Si", "Si", "Si", "Si", "Si", "Si", "Si", "Si", "Si", "Si", "Si", "Si", "Si", "Si", "Si", "Si", "Si", "Si", "Si", "Si", "Si", "Si", "Si", "Si", "Si", "Si", "Si", "Si", "Si", "Si", "Si", "Si", "Si", "Si", "Si", "Si", "Si", "Si", "Si", "Si", "Si", "Si", "Si", "Si", "Si", "Si", "Si", "Si", "Si", "Si", "Si", "Si", "Si", "Si", "Si", "Si", "Si", "Si", "Si", "Si", "Si", "Si", "Si", "Si", "Si", "Si", "Si", "Si", "Si", "Si", "Si", "Si", "Si", "Si", "Si", "Si", "Si", "Si", "Si", "Si", "Si", "Si", "Si", "Si", "Si", "Pd", "Si", "Si", "Si", "Si", "Si", "Ti", "Ti", "Si", "Ti", "Ti", "Ti", "Ti", "Pd", "Pd", "Pd", "Pd", "Pd", "Pd", "Ge", "Ge", "Ge", "Ge", "Ge", "Ge", "Ti", "Ti", "Ti", "Ti", "Ti", "Ti", "Pd", "Pd", "Pd", "Pd", "Pd", "Pd", "Ge", "Ge", "Ge", "Ge", "Ge", "Ge", "Ti", "Ti", "Ti", "Ti", "Ti", "Ti", "Pd", "Pd", "Pd", "Pd", "Pd", "Pd"], "cartesian_positions_angstrom": [[0.009, 9.375, -17.168], [3.865, 9.374, -17.164], [3.857, 5.75, -17.144], [0.017, 5.749, -17.146], [1.93, 2.15, -16.984], [5.78, 2.026, -16.95], [1.935, 7.566, -16.613], [5.784, 7.549, -16.514], [5.783, 4.419, -15.809], [1.938, 4.466, -15.753], [1.935, 10.721, -15.711], [5.783, 10.582, -15.62], [7.697, 2.174, -15.05], [3.869, 2.176, -15.05], [0.14, 8.91, -14.789], [3.722, 8.91, -14.785], [3.894, 6.298, -14.741], [7.668, 6.298, -14.742], [5.782, 7.682, -13.901], [4.199, 4.206, -13.798], [7.36, 4.206, -13.799], [1.934, 7.434, -13.789], [1.938, 1.578, -13.601], [5.785, 1.545, -13.581], [3.842, 0.032, -13.595], [0.03, 0.031, -13.594], [1.933, 5.061, -13.11], [5.78, 8.331, -11.626], [1.934, 8.296, -11.59], [3.849, 9.677, -11.536], [0.02, 9.677, -11.535], [3.861, 3.947, -11.488], [0.009, 3.948, -11.488], [1.934, 2.602, -11.474], [5.782, 2.577, -11.445], [5.777, 6.867, -9.737], [1.932, 6.842, -9.701], [3.866, 5.486, -9.694], [7.688, 5.486, -9.694], [3.849, 10.875, -9.529], [0.018, 10.875, -9.528], [1.934, 1.321, -9.514], [5.781, 1.3, -9.506], [3.859, 4.13, -7.729], [5.776, 8.132, -7.72], [0.001, 4.13, -7.73], [1.93, 8.124, -7.704], [5.776, 2.762, -7.678], [1.929, 2.775, -7.682], [0.01, 9.478, -7.659], [3.851, 9.478, -7.66], [5.774, 6.796, -5.776], [5.774, 1.371, -5.772], [1.927, 6.79, -5.767], [1.928, 1.375, -5.776], [0.004, 0.003, -5.767], [0.002, 5.442, -5.772], [3.849, 0.003, -5.767], [3.851, 5.442, -5.772], [0.0, 9.519, -3.846], [0.0, 4.08, -3.846], [3.846, 9.519, -3.846], [3.846, 4.08, -3.846], [1.923, 2.72, -3.846], [1.923, 8.159, -3.846], [5.77, 2.72, -3.846], [5.77, 8.159, -3.846], [1.923, 1.36, -1.923], [1.923, 6.8, -1.923], [5.77, 1.36, -1.923], [5.77, 6.8, -1.923], [3.846, 5.44, -1.923], [3.846, 0.0, -1.923], [0.0, 5.44, -1.923], [0.0, 0.0, -1.923], [3.846, 4.08, 0.0], [3.846, 9.519, 0.0], [0.0, 4.08, 0.0], [0.0, 9.519, 0.0], [5.77, 8.159, 0.0], [5.77, 2.72, 0.0], [1.923, 8.159, 0.0], [1.923, 2.72, 0.0], [5.77, 6.8, 1.923], [5.77, 1.36, 1.923], [1.923, 6.8, 1.923], [1.923, 1.36, 1.923], [0.0, 0.0, 1.923], [0.0, 5.44, 1.923], [3.846, 0.0, 1.923], [3.846, 5.44, 1.923], [0.0, 9.519, 3.846], [0.0, 4.08, 3.846], [3.846, 9.519, 3.846], [3.846, 4.08, 3.846], [1.923, 2.72, 3.846], [1.923, 8.159, 3.846], [5.77, 2.72, 3.846], [5.77, 8.159, 3.846], [1.922, 1.345, 5.779], [1.939, 6.809, 5.79], [5.763, 1.35, 5.771], [5.749, 6.812, 5.801], [3.846, 5.402, 5.865], [3.846, 0.006, 5.745], [-0.004, 5.499, 5.674], [-0.012, 0.026, 5.725], [0.0, 4.038, 7.448], [3.846, 9.513, 7.646], [-0.022, 9.598, 7.647], [1.874, 8.228, 7.687], [5.783, 8.178, 7.746], [3.845, 4.02, 7.822], [1.916, 2.699, 7.711], [5.782, 2.695, 7.709], [7.652, 5.364, 9.316], [3.902, 10.644, 9.677], [1.48, 7.091, 9.714], [0.043, 10.78, 9.685], [5.924, 6.907, 9.808], [1.542, 1.832, 9.914], [6.261, 1.856, 9.919], [4.301, 4.093, 10.195], [3.63, 6.434, 10.494], [0.072, 3.584, 10.799], [0.059, 8.767, 11.014], [3.901, 1.783, 10.947], [3.885, 8.891, 11.178], [5.795, 10.677, 11.535], [2.003, 10.692, 11.55], [5.834, 5.208, 11.823], [2.011, 7.595, 12.389], [5.793, 7.599, 12.384], [5.9, 2.833, 12.447], [1.964, 2.903, 12.421], [3.489, 5.276, 12.611], [0.49, 5.246, 12.607], [0.117, 1.206, 13.272], [3.899, 1.214, 13.29], [0.064, 9.338, 13.359], [3.915, 9.342, 13.511], [0.087, 7.08, 14.278], [3.897, 3.449, 14.301], [3.899, 7.054, 14.328], [0.1, 3.423, 14.325], [5.856, 10.772, 14.254], [1.984, 10.731, 14.284], [5.855, 5.234, 14.59], [1.984, 5.255, 14.942], [5.834, 2.099, 15.743], [2.003, 2.055, 15.713], [5.843, 8.438, 15.7], [1.993, 8.47, 15.694], [0.051, 10.686, 15.948], [3.935, 10.707, 15.961], [0.084, 3.852, 16.73], [3.895, 3.856, 16.72], [0.084, 6.658, 16.697], [3.89, 6.66, 16.734], [5.838, 5.267, 17.427], [1.988, 5.249, 17.632], [0.07, 8.903, 17.612], [3.925, 8.915, 17.614], [0.07, 1.595, 17.612], [3.926, 1.604, 17.625], [5.847, 10.696, 18.182], [1.994, 10.691, 18.177], [5.841, 7.538, 18.948], [1.999, 7.545, 18.953], [5.844, 3.006, 18.944], [1.994, 2.939, 18.96], [0.011, 5.252, 19.193], [3.967, 5.25, 19.196], [0.084, 9.349, 20.052], [3.899, 9.349, 20.056], [0.033, 1.164, 20.05], [3.948, 1.164, 20.057]]}, "structure_relaxed_in_r2scan": {"lattice_angstrom": [[7.693, 0.0, 0.0], [0.0, 10.879, 0.0], [0.057, -2.323, 38.024]], "species": ["Ge", "Ge", "Ge", "Ge", "Ge", "Ge", "Ti", "Ti", "Ti", "Ti", "Ti", "Ti", "Pd", "Pd", "Pd", "Pd", "Pd", "Pd", "Si", "Si", "Si", "Si", "Si", "Si", "Si", "Si", "Pd", "Si", "Si", "Si", "Si", "Si", "Si", "Si", "Si", "Si", "Si", "Si", "Si", "Si", "Si", "Si", "Si", "Si", "Si", "Si", "Si", "Si", "Si", "Si", "Si", "Si", "Si", "Si", "Si", "Si", "Si", "Si", "Si", "Si", "Si", "Si", "Si", "Si", "Si", "Si", "Si", "Si", "Si", "Si", "Si", "Si", "Si", "Si", "Si", "Si", "Si", "Si", "Si", "Si", "Si", "Si", "Si", "Si", "Si", "Si", "Si", "Si", "Si", "Si", "Si", "Si", "Si", "Si", "Si", "Si", "Si", "Si", "Si", "Si", "Si", "Si", "Si", "Si", "Si", "Si", "Si", "Si", "Si", "Si", "Si", "Si", "Si", "Si", "Si", "Si", "Si", "Si", "Si", "Si", "Si", "Si", "Pd", "Si", "Si", "Si", "Si", "Si", "Ti", "Ti", "Si", "Ti", "Ti", "Ti", "Ti", "Pd", "Pd", "Pd", "Pd", "Pd", "Pd", "Ge", "Ge", "Ge", "Ge", "Ge", "Ge", "Ti", "Ti", "Ti", "Ti", "Ti", "Ti", "Pd", "Pd", "Pd", "Pd", "Pd", "Pd", "Ge", "Ge", "Ge", "Ge", "Ge", "Ge", "Ti", "Ti", "Ti", "Ti", "Ti", "Ti", "Pd", "Pd", "Pd", "Pd", "Pd", "Pd"], "cartesian_positions_angstrom": [[-0.012, 9.363, -17.201], [3.866, 9.361, -17.199], [3.83, 5.714, -17.148], [0.023, 5.715, -17.151], [1.926, 2.099, -17.021], [5.775, 2.094, -16.985], [1.927, 7.544, -16.653], [5.774, 7.54, -16.529], [5.774, 4.422, -15.696], [1.926, 4.397, -15.706], [1.926, 10.632, -15.67], [5.775, 10.614, -15.653], [7.687, 2.146, -15.052], [3.857, 2.146, -15.053], [0.025, 8.896, -14.816], [3.831, 8.895, -14.813], [3.826, 6.31, -14.767], [7.723, 6.311, -14.768], [5.775, 7.504, -13.878], [4.025, 4.208, -13.82], [7.524, 4.208, -13.82], [1.927, 7.619, -13.862], [1.926, 1.636, -13.625], [5.772, 1.613, -13.604], [3.837, 0.028, -13.638], [0.014, 0.028, -13.638], [1.928, 5.28, -12.979], [5.772, 8.306, -11.654], [1.926, 8.335, -11.606], [3.858, 9.698, -11.549], [-0.006, 9.698, -11.548], [3.814, 3.932, -11.48], [0.035, 3.932, -11.481], [1.925, 2.543, -11.433], [5.771, 2.608, -11.445], [5.772, 6.862, -9.748], [1.925, 6.865, -9.724], [3.848, 5.489, -9.704], [7.695, 5.49, -9.705], [3.862, 10.859, -9.525], [-0.011, 10.86, -9.524], [1.925, 1.273, -9.496], [5.771, 1.316, -9.513], [3.847, 4.135, -7.738], [5.771, 8.109, -7.719], [0.003, 4.135, -7.74], [1.924, 8.126, -7.711], [5.771, 2.775, -7.687], [1.925, 2.765, -7.693], [-0.005, 9.467, -7.658], [3.855, 9.466, -7.658], [5.771, 6.785, -5.772], [5.77, 1.376, -5.779], [1.924, 6.793, -5.771], [1.924, 1.374, -5.78], [-0.001, 0.001, -5.772], [0.004, 5.436, -5.775], [3.849, 0.0, -5.772], [3.845, 5.438, -5.774], [0.0, 9.519, -3.846], [0.0, 4.08, -3.846], [3.846, 9.519, -3.846], [3.846, 4.08, -3.846], [1.923, 2.72, -3.846], [1.923, 8.159, -3.846], [5.77, 2.72, -3.846], [5.77, 8.159, -3.846], [1.923, 1.36, -1.923], [1.923, 6.8, -1.923], [5.77, 1.36, -1.923], [5.77, 6.8, -1.923], [3.846, 5.44, -1.923], [3.846, 0.0, -1.923], [0.0, 5.44, -1.923], [0.0, 0.0, -1.923], [3.846, 4.08, 0.0], [3.846, 9.519, 0.0], [0.0, 4.08, 0.0], [0.0, 9.519, 0.0], [5.77, 8.159, 0.0], [5.77, 2.72, 0.0], [1.923, 8.159, 0.0], [1.923, 2.72, 0.0], [5.77, 6.8, 1.923], [5.77, 1.36, 1.923], [1.923, 6.8, 1.923], [1.923, 1.36, 1.923], [0.0, 0.0, 1.923], [0.0, 5.44, 1.923], [3.846, 0.0, 1.923], [3.846, 5.44, 1.923], [0.0, 9.519, 3.846], [0.0, 4.08, 3.846], [3.846, 9.519, 3.846], [3.846, 4.08, 3.846], [1.923, 2.72, 3.846], [1.923, 8.159, 3.846], [5.77, 2.72, 3.846], [5.77, 8.159, 3.846], [1.924, 1.36, 5.775], [1.95, 6.809, 5.793], [5.771, 1.362, 5.776], [5.755, 6.816, 5.804], [3.856, 5.4, 5.876], [3.848, 0.019, 5.736], [0.006, 5.5, 5.676], [-0.001, 0.037, 5.714], [0.01, 4.061, 7.472], [3.848, 9.527, 7.626], [-0.003, 9.637, 7.644], [1.879, 8.226, 7.692], [5.809, 8.213, 7.726], [3.846, 4.04, 7.853], [1.93, 2.7, 7.712], [5.784, 2.712, 7.716], [7.673, 5.376, 9.354], [3.854, 10.596, 9.685], [1.561, 7.067, 9.73], [0.038, 10.795, 9.705], [6.01, 6.997, 9.776], [1.588, 1.826, 9.92], [6.238, 1.85, 9.919], [4.231, 3.989, 10.29], [3.754, 6.4, 10.491], [0.033, 3.539, 10.8], [0.039, 8.756, 11.023], [3.92, 1.682, 10.976], [3.869, 8.885, 11.225], [5.774, 10.619, 11.542], [1.976, 10.639, 11.579], [5.806, 5.112, 11.91], [2.01, 7.562, 12.36], [5.774, 7.558, 12.369], [5.896, 2.732, 12.512], [1.993, 2.912, 12.36], [3.455, 5.274, 12.616], [0.508, 5.236, 12.547], [0.193, 1.177, 13.223], [3.84, 1.188, 13.325], [0.032, 9.283, 13.37], [3.914, 9.291, 13.541], [0.084, 7.037, 14.291], [3.879, 3.424, 14.334], [3.892, 7.02, 14.372], [0.114, 3.373, 14.341], [5.862, 10.773, 14.235], [1.972, 10.633, 14.326], [5.865, 5.188, 14.636], [1.956, 5.221, 14.936], [5.829, 2.067, 15.759], [1.994, 2.003, 15.724], [5.836, 8.431, 15.695], [1.987, 8.421, 15.741], [0.041, 10.649, 15.978], [3.957, 10.672, 16.0], [0.091, 3.817, 16.754], [3.865, 3.822, 16.753], [0.064, 6.621, 16.722], [3.907, 6.623, 16.771], [5.832, 5.197, 17.456], [1.98, 5.249, 17.668], [0.053, 8.864, 17.649], [3.919, 8.876, 17.654], [0.058, 1.564, 17.641], [3.915, 1.574, 17.656], [5.836, 10.659, 18.239], [1.983, 10.66, 18.22], [5.829, 7.476, 18.961], [1.984, 7.524, 19.012], [5.832, 2.971, 19.017], [1.982, 2.926, 18.985], [0.005, 5.201, 19.244], [3.965, 5.197, 19.249], [0.049, 9.308, 20.108], [3.92, 9.308, 20.114], [0.052, 1.13, 20.084], [3.918, 1.13, 20.092]]}}], "notes_on_the_results": {"notes": ["in its cell the two crystals have mixed, so the interface isn't abrupt: the barrier there is that of the mixed layer found, and not of the contact's own crystal and face, and the interface energy includes the heat of that reaction, as far as this thin cell and short search let it go", "the search could add or remove atoms at the chemical potentials given, as if from a reservoir, and the interface energy includes what that gained; had the two crystals been their only source, with pure elements left over, the same cells would give 1.23 J/m², or less if those elements reacted in turn"]}, "run_times": ["structure search with the learned potential PET-MAD (177 atoms): 767 s on 16 vCPUs (AMD EPYC).", "r²SCAN relaxation in our DFT code (177 atoms): 342 s on 16 vCPUs (AMD EPYC).", "r²SCAN single point in our DFT code (177 atoms): 1,701 s on 16 vCPUs (AMD EPYC)."]}